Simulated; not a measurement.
{"material": "amorphous Al₃₅Hf₂₄Si₂₄Zr₁₇ oxynitride with 9% N", "nominal_atomic_percent": {"Al": 12.74, "Hf": 8.74, "N": 5.72, "O": 57.87, "Si": 8.74, "Zr": 6.19}, "how_its_cells_were_made": "The learned potential PET-MAD-S 1.6 cooled 6 melts of about 99 atoms (starting temperature 4000 to 4400 K) at 87 to 96 K/ps, with its pressure corrected to DFT's, to 45% of their starting temperature, and then to 300 K in a few ps. VASP, in r²SCAN+rVV10 without spin, then relaxed each glass's atoms and volume at 0 K. Springs kept the hot anions from pairing. So fast a quench leaves more disorder than a real glass has, and the composition may really crystallise or unmix.", "cell": "Number 2 of 6. One cell's values scatter about the glass's.", "atoms_in_the_cell": {"Al": 13, "Hf": 8, "N": 5, "O": 56, "Si": 8, "Zr": 6}, "structure": {"method": "A learned potential's quench, last relaxed in r²SCAN+rVV10 by our DFT code.", "cubic_cell_side_angstrom": 10.375, "positions_angstrom": {"Al": [[3.22, 9.67, 7.36], [8.49, 3.38, 1.87], [6.6, 4.69, 6.49], [4.09, 4.4, 5.37], [8.37, 10.17, 6.88], [6.0, 7.84, 6.45], [2.4, 5.75, 3.34], [3.25, 4.14, 9.58], [7.92, 1.19, 9.69], [9.2, 9.15, 1.1], [0.47, 0.31, 8.9], [3.92, 7.6, 4.52], [2.02, 8.94, 10.35]], "Hf": [[10.03, 7.01, 3.99], [6.25, 0.57, 1.37], [5.91, 3.7, 0.45], [5.93, 2.14, 7.64], [3.42, 2.88, 2.37], [10.12, 3.46, 8.93], [4.67, 7.86, 1.25], [9.99, 0.76, 3.94]], "N": [[10.27, 7.06, 6.25], [2.35, 10.21, 9.04], [10.23, 4.59, 7.2], [0.37, 2.15, 5.27], [10.02, 9.8, 7.51]], "O": [[1.44, 4.11, 9.93], [8.12, 7.54, 3.72], [7.4, 3.54, 7.64], [7.78, 10.02, 0.2], [2.51, 0.8, 6.13], [1.37, 5.45, 1.94], [5.86, 9.14, 2.33], [5.12, 2.2, 1.66], [10.21, 9.15, 4.93], [3.86, 6.84, 2.88], [8.29, 0.59, 5.16], [8.71, 10.01, 2.67], [6.17, 1.95, 9.68], [2.73, 5.47, 8.26], [8.99, 5.23, 3.36], [9.65, 1.58, 9.47], [1.95, 8.5, 6.75], [5.75, 5.0, 4.82], [6.91, 4.08, 2.32], [7.75, 2.06, 0.98], [0.17, 8.33, 2.39], [4.96, 4.81, 9.31], [3.53, 2.37, 9.53], [8.17, 5.5, 5.87], [3.81, 4.29, 0.97], [3.66, 1.57, 3.89], [5.71, 7.61, 9.83], [1.06, 2.15, 7.94], [4.55, 10.34, 0.27], [3.17, 7.59, 10.06], [7.56, 0.82, 7.97], [0.3, 9.54, 0.06], [8.72, 7.49, 0.86], [6.14, 6.46, 1.62], [3.4, 6.14, 5.51], [2.66, 8.99, 1.68], [5.7, 7.71, 4.7], [6.6, 0.96, 3.4], [0.9, 5.3, 4.54], [2.47, 3.65, 6.18], [1.86, 7.57, 3.94], [7.35, 8.89, 6.2], [8.61, 6.61, 8.39], [3.36, 4.29, 3.73], [9.36, 2.53, 3.17], [6.03, 6.29, 7.26], [5.9, 1.23, 5.83], [1.62, 10.34, 3.6], [1.53, 2.74, 1.81], [7.6, 3.14, 4.98], [9.78, 3.94, 0.77], [5.0, 3.71, 6.72], [4.49, 8.34, 7.25], [7.58, 4.64, 10.23], [3.72, 9.35, 4.72], [4.49, 0.54, 7.96]], "Si": [[0.97, 4.12, 1.15], [7.0, 1.67, 4.78], [1.62, 8.81, 2.88], [1.6, 2.27, 6.4], [0.35, 8.72, 6.46], [2.97, 0.36, 4.59], [9.2, 5.99, 7.06], [3.76, 0.77, 9.43]], "Zr": [[1.62, 5.72, 6.56], [6.89, 5.79, 3.38], [7.15, 9.25, 4.01], [7.5, 6.6, 10.1], [9.55, 3.85, 4.88], [4.4, 6.66, 8.56]]}}, "density": {"method": "The volume that VASP's r²SCAN+rVV10 gave after the learned potential's quench.", "known_error": "It was 4% from the measured density (root mean square) in 45 oxide glasses and dense films.", "g_per_cm3": 5.23}, "thermal_conductivity": {"method": "Calculated by the harmonic theory of Allen and Feldman, in r²SCAN+rVV10 without spin, by our plane-wave PAW DFT code. That relaxed the cell's atoms again at its volume, to 0.003 eV/Å, and found its force constants by perturbation theory, at 500 eV and Γ. They were interpolated to 4×4×4 wavevectors, with the long-ranged forces of the Born charges. A mode's diffusivity sums its couplings to the others by the heat flux, and we gave that sum's delta function a Gaussian's standard deviation of 1.4 meV, which is four spacings of the lower half of the modes. The modes have Bose–Einstein statistics, and the structure is frozen at every temperature. Anharmonicity, the long free paths of sound waves, any electrons' heat and a film's interfaces are left out.", "known_error": "It usually reads low, and it failed its check on films. For about 55 bulk oxide glasses at room temperature, it gave a median 0.8 of the measured value, and 0.65 to 1.1 for eight in ten. About a quarter of those were measured as diffusivities, which we multiplied by our own heat capacities. For 19 oxide and nitride films the median was 0.8 too, but that range was 0.5 to 1.6, and it predicted the changes between one laboratory's films no better than assuming none. In–Zn and In–Ga–Zn oxides read 0.45 to 0.75, and no oxide of Hf or Zr could be checked. Other temperatures are nearly unchecked, and the cold values can be much lower still, as Si₃N₄'s was at 100 K.", "at_300_k_w_per_m_k": 0.974, "along_x_y_and_z_at_300_k_w_per_m_k": [1.04, 0.927, 0.956], "by_temperature_w_per_m_k": {"100 K": 0.4, "150 K": 0.607, "200 K": 0.768, "250 K": 0.887, "300 K": 0.974, "400 K": 1.09, "500 K": 1.15, "600 K": 1.19}}, "dielectric_response": {"method": "Perturbation theory in r²SCAN+rVV10 by our DFT code, on a shifted 2×2×2 mesh, with the ions' part from the harmonic modes at Γ. One soft mode can dominate that part in a cell.", "known_error": "These weren't themselves checked against measurements. In 356 oxide cells both constants were a median 2% above those of a method in VASP, whose static constant erred by about 25% against measured oxides. That one was 1.6 to 1.8 times too high for five of nine films with much La or Zr, and only 0.4 to 0.6 of the four highest measured constants, those of Nb₂O₅, SrTa₂O₆, LaLuO₃ and a bismuth borate.", "electronic_dielectric_constant": 3.65, "static_dielectric_constant": 13.9, "mean_born_charges_e": {"Al": 3.02, "Hf": 4.77, "N": -2.47, "O": -2.14, "Si": 3.28, "Zr": 4.77}}, "run_times": ["r²SCAN+rVV10 relaxation, perturbation theory with a field and Allen–Feldman sums in our DFT code (96 atoms): 421 s on 16 vCPUs (AMD EPYC)."]}